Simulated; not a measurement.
{"formula": "Li2PbTeO6", "space_group": "R3", "property": "relaxed structure and formation energy", "method": {"name": "r²SCAN", "program": "dft", "known_error": "On oxides and halides in our tests, it missed measured formation enthalpies by 0.07 eV per atom and volumes by 1% on average. Its competing phases and elements may have used any of our builds. Put on one zero, their energies agreed within 0.13 meV per atom in nine of ten, but about one magnetic run in fifty ended in another state."}, "notes": ["A learned potential took the relaxation's first steps, and DFT finished it. No distortion of lower symmetry was looked for, except any that an order of spins or orbitals brings, so the crystal may be unstable against one.", "The values with spin–orbit coupling rest on a further run, with no atom moved. All the others leave it out. In our tests on four compounds of Pb, formation energies lay 0.12 eV per atom below measured enthalpies on average without the coupling, and 0.03 below with it.", "The hull is built from a list of measured and predicted phases of these elements, in the same method. Most of those were relaxed by a learned potential and then loosely by DFT, which in a few left the potential's cell as it was.", "Without spin–orbit coupling, which lowers free atoms of Tl, Pb, Bi and Po, the cohesive energy is too high.", "A label such as Li1 counts that element's sites, in the structure's order.", "The formation energy is relative to bcc Li, fcc Pb, trigonal Te and O₂ molecules.", "The gap in r²SCAN is typically 20 to 30% too narrow, by our tests."], "values": {"formation_energy_eV_per_atom": -1.46, "energy_above_hull_meV_per_atom": 9, "cohesive_energy_eV_per_atom": 3.99, "band_gap_eV": 1.62, "gap_is_direct": false, "least_direct_gap_eV": 1.76, "density_g_per_cm3": 6.77, "volume_Å3_per_atom": 10.91, "magnetic_order": "none", "formation_energy_with_spin_orbit_eV_per_atom": -1.426, "band_gap_with_spin_orbit_eV": 1.63, "least_direct_gap_with_spin_orbit_eV": 1.77, "dimensions_of_bonding": 3, "is_polar": true, "nearest_neighbours_Å": {"Te–O": 1.92, "Li–O": 1.96, "Pb–O": 2.13}, "neighbours": {"Li1": "6 O (3 at 1.96 and 3 at 2.27 Å) [LiO₆ octahedron, uneven bonds, angles 77 to 108°]", "Li2": "6 O (3 at 1.99 and 3 at 2.33 Å) [LiO₆ octahedron, uneven bonds, angles 69 to 109°]", "Pb": "6 O (3 at 2.13 and 3 at 2.23 Å) [PbO₆ octahedron, angles 83 to 99°]", "Te": "6 O (3 at 1.92 and 3 at 1.95 Å) [TeO₆ octahedron, angles 85 to 96°]", "O1": "1 Te at 1.92 Å, 2 Li at 1.99 and 2.27 Å and 1 Pb at 2.23 Å", "O2": "1 Te at 1.95 Å, 2 Li at 1.96 and 2.33 Å and 1 Pb at 2.13 Å"}, "shortest_distances_of_other_pairs_Å": {"Li–Pb": 2.95, "Li–Li": 3.72}, "lowest_mixture_of_other_formulas": [{"formula": "Li2TeO4", "space_group": "P4_122", "share_of_atoms": 0.7, "formation_energy_eV_per_atom": -1.68, "structure_is_from": "the Materials Project"}, {"formula": "PbO2", "space_group": "P4_2/mnm", "share_of_atoms": 0.3, "formation_energy_eV_per_atom": -0.964, "structure_is_from": "the Materials Project"}], "energy_above_that_mixture_meV_per_atom": 5}, "structure": {"cell": {"a": 5.207, "c": 13.945}, "sites": [["Li", "3a", 0, 0, 0], ["Li", "3a", 0, 0, 0.4904], ["Pb", "3a", 0, 0, 0.2119], ["Te", "3a", 0, 0, 0.705], ["O", "9b", 0.0059, 0.3617, 0.4417], ["O", "9b", 0.0059, 0.7115, 0.6174]], "relaxed_in": "r²SCAN", "before_relaxation": {"source": "a calculated one from the Alexandria database", "space_group": "R3", "cell": {"a": 5.299, "c": 14.13}, "sites": [["Li", "3a", 0, 0, 0], ["Li", "3a", 0, 0, 0.491], ["Pb", "3a", 0, 0, 0.2113], ["Te", "3a", 0, 0, 0.7039], ["O", "9b", 0.0044, 0.3611, 0.4395], ["O", "9b", 0.0068, 0.714, 0.6153]]}}, "notes_on_the_results": {"notes": ["Through its 6 O, Li1 shares a face with 1 Pb, edges with 3 Te, and corners with 6 Li (Li–O–Li 121 to 129°) and 3 Pb. Through its 6 O, Li2 shares a face with 1 Te, edges with 3 Pb, and corners with 6 Li (Li–O–Li 121 to 129°) and 3 Te. Through its 6 O, Pb shares a face with 1 Li, edges with 3 Li, and corners with 3 Li and 6 Te. Through its 6 O, Te shares a face with 1 Li, edges with 3 Li, and corners with 3 Li and 6 Pb.", "The crystal lies 9 meV per atom above another structure of this formula, one from OQMD in space group Pnn2. That structure has a formation energy of −1.469 eV per atom and 11.6 Å³ per atom, and is listed with 20 atoms in its primitive cell. On its own mesh of k-points, that structure's gap is 2.0 eV in r²SCAN.", "No moments survive from a start with parallel spins.", "The band gap is indirect, from the zone-boundary point k = (0, 0.5, 1) to Γ. The least direct gap lies at Γ. Here k is in the reciprocal axes of the conventional cell."]}, "run_times": {"relaxation_and_ground_state": ["The learned potential PET-MAD, first guess at the structure, which DFT may not use (10 atoms): 16 s on 4 vCPUs (AMD EPYC).", "r²SCAN single point, 3 runs (10 atoms): from 5 s (4×4×4 k-mesh) to 15 s (7×7×7 k-mesh) on 4 vCPUs (Intel Xeon), summing to 33 s.", "r²SCAN relaxation (10 atoms, 98 k-points, 6 steps): 12 s on 4 vCPUs (Intel Xeon).", "r²SCAN single point with band energies, 2 runs (10 atoms, 98 k-points): 8 s (bands at 10 k-points) and 17 s (bands at 91 k-points) on 4 vCPUs (Intel Xeon).", "r²SCAN+SOC single point with band energies (10 atoms, 4×4×4 k-mesh, bands at 10 k-points): 12 s on 4 vCPUs (Intel Xeon).", "Together these used 6.5 vCPU-minutes."]}}